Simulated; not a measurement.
{"formula": "La3CoSn3", "space_group": "C2/m", "property": "Mössbauer parameters", "of": {"nucleus": "119Sn"}, "method": {"name": "r²SCAN", "program": "dft", "known_error": "In our tests its isomer shifts missed 27 measured ones by 0.12 mm/s on average, and its splittings were typically a quarter off, and too large for tin(II)."}, "notes": ["The parameters are for atoms at rest. Velocities are for the γ ray of 23.87 keV. The splitting has the sign of eQVzz, for the excited level's tabulated quadrupole moment Q of −132 mb (Stone, IAEA, INDC(NDS)-0833, 2021). A site's number counts its element's sites in the structure's order.", "The hyperfine field rests on the calculated magnetic order, leaves out its orbital and dipolar parts, and isn't given as a value. At Sb in Pd₂MnSb it was 15% too large (Phys. Rev. C 13, OSTI 7362589).", "The isomer shift is against CaSnO₃ or SnO₂, from the density at the nucleus by a straight line that is fitted to the measured shifts of 27 sites. How well it ranks similar crystals hasn't been tested.", "Spin–orbit coupling is left out, which can move the gradients at and beside Sn. In our tests it moved some heavy elements' by next to nothing, and Bi's in Bi₂Se₃ by over half.", "The gradients are those of the magnetic state, whose order, uneven filling of the orbitals or slight distortion can give a site a gradient or an asymmetry that the structure's symmetry forbids.", "The remaining notes are on the crystal's structure and ground state.", "r²SCAN puts the magnetic metals Cr, Fe and Co too low in energy beside many of their compounds, so one that has been made can seem unstable, most of all where that element is among its competing phases.", "r²SCAN can give a metal moments that are too large, or that the real one lacks, and can choose the wrong order."], "caution": "The crystal's structure or ground state is in some doubt; see the notes after the results.", "values": {"sites": {"Sn1": {"isomer_shift_mm_per_s": 1.85, "quadrupole_splitting_mm_per_s": -1.17, "Vzz_1e21_V_per_m2": 13.9, "asymmetry": 0.22, "Vzz_axis": "at 63° to its shortest bond (to Co)", "contact_hyperfine_field_T": null}, "Sn2": {"isomer_shift_mm_per_s": 1.97, "quadrupole_splitting_mm_per_s": 1.38, "Vzz_1e21_V_per_m2": -16.6, "asymmetry": 0.14, "Vzz_axis": "along b", "contact_hyperfine_field_T": null}, "Sn3": {"isomer_shift_mm_per_s": 1.9, "quadrupole_splitting_mm_per_s": -1.4, "Vzz_1e21_V_per_m2": 16.5, "asymmetry": 0.35, "Vzz_axis": "towards a neighbouring Sn", "contact_hyperfine_field_T": null}}, "mean_isomer_shift_mm_per_s": 1.9}, "structure": {"cell": {"a": 11.865, "b": 4.702, "c": 15.475, "beta": 110.56}, "sites": [["La", "4i", 0.0372, 0, 0.3871], ["La", "4i", 0.0948, 0, 0.9174], ["La", "4i", 0.2486, 0, 0.228], ["Co", "4i", 0.2655, 0, 0.5902], ["Sn", "4i", 0.3525, 0, 0.4514], ["Sn", "4i", 0.3756, 0, 0.9254], ["Sn", "4i", 0.4509, 0, 0.7562]], "relaxed_in": "r²SCAN", "starting_structure": "a guess, made by putting other elements into a known structure and scaling its cell"}, "ground_state": {"method": "r²SCAN", "program": "dft", "energy_above_hull_meV_per_atom": 84, "magnetic_order": "antiferromagnetic"}, "notes_on_the_results": {"notes": ["At Sn1 the calculation gives a contact hyperfine field of size 0.8 T.", "At Sn2 the calculation gives a contact hyperfine field of size 3.2 T.", "At Sn3 the calculation gives a contact hyperfine field of size 3.6 T.", "By Löwdin's projections, Sn1's valence shell holds 1.43 s and 3.14 p electrons, of which the p orbital along the axis of Vzz holds 0.92 electrons, and the two across it 1.11 each on average; Sn2's valence shell holds 1.37 s and 2.94 p electrons, of which the p orbital along the axis of Vzz holds 1.11 electrons, and the two across it 0.92 each on average; Sn3's valence shell holds 1.39 s and 3.08 p electrons, of which the p orbital along the axis of Vzz holds 0.87 electrons, and the two across it 1.11 each on average. These counts move charge from anions to cations, so they compare only between sites with like neighbours, and to about 0.03 electron. In our tests such counts followed large changes of a gradient, but not always those of about 10%. In a few test crystals an s electron was worth about +3.6 mm/s of shift, and a p electron −0.4.", "The remaining notes are on the crystal's structure and ground state.", "A non-collinear magnetic order, of which none was calculated, is likely to be lower."]}, "run_times": {"this_property": ["r²SCAN single point with electric field gradients, 2 runs (14 atoms, spin-polarised): 4.3 min (288 k-points) and 5.6 min (540 k-points) on 16 vCPUs (AMD EPYC).", "r²SCAN single point (14 atoms, 288 k-points, spin-polarised): 4.8 min on 16 vCPUs (AMD EPYC).", "Together these used 3.9 vCPU-hours."]}}